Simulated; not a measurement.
{"formula": "TiTa5Mn4", "space_group": "P4/mmm", "property": "electric field gradients and quadrupole couplings", "method": {"name": "r²SCAN", "program": "dft", "known_error": "In our tests on 74 crystals, 83 quadrupole couplings of various elements lay typically 10% from the measured ones, and within 25% four times in five, though small ones can be far off."}, "notes": ["The gradients are for atoms at rest. Vzz is the tensor's principal value of largest size. A coupling is the size of eQVzz/h, for the isotope's tabulated quadrupole moment Q (Stone, IAEA, INDC(NDS)-0833, 2021). A site's number counts its element's sites in the structure's order.", "Spin–orbit coupling is left out, which can move the gradients at and beside Ta. In our tests it moved some heavy elements' by next to nothing, and Bi's in Bi₂Se₃ by over half."], "caution": "Some of these results are doubtful; see the notes after them.", "values": {"sites": {"Ti": {"Vzz_1e21_V_per_m2": 1.6, "asymmetry": 0.0, "isotope": "49Ti", "quadrupole_coupling_size_MHz": 9.53, "highest_NQR_line_MHz": 2.04}, "Ta1": {"Vzz_1e21_V_per_m2": null}, "Ta2": {"Vzz_1e21_V_per_m2": 7.8, "asymmetry": 0.0, "isotope": "181Ta", "quadrupole_coupling_size_MHz": 598, "highest_NQR_line_MHz": 128}, "Ta3": {"Vzz_1e21_V_per_m2": -1.21, "asymmetry": 0.0, "isotope": "181Ta", "quadrupole_coupling_size_MHz": 92.5, "highest_NQR_line_MHz": 19.8}, "Mn1": {"Vzz_1e21_V_per_m2": -0.8, "asymmetry": 0.0, "Vzz_axis": "along c", "isotope": "55Mn", "quadrupole_coupling_size_MHz": 6.39, "highest_NQR_line_MHz": 1.92}, "Mn2": {"Vzz_1e21_V_per_m2": -0.24, "asymmetry": 0.0, "Vzz_axis": "along c", "isotope": "55Mn", "quadrupole_coupling_size_MHz": 1.89, "highest_NQR_line_MHz": 0.566}}}, "structure": {"cell": {"a": 3.055, "c": 15.82}, "sites": [["Ti", "1a", 0, 0, 0], ["Ta", "1d", 0.5, 0.5, 0.5], ["Ta", "2h", 0.5, 0.5, 0.1167], ["Ta", "2h", 0.5, 0.5, 0.3079], ["Mn", "2g", 0, 0, 0.2117], ["Mn", "2g", 0, 0, 0.4041]], "relaxed_in": "r²SCAN", "starting_structure": "a calculated one from the Alexandria database"}, "ground_state": {"method": "r²SCAN", "program": "dft", "energy_above_hull_meV_per_atom": 24, "magnetic_order": "none"}, "notes_on_the_results": {"notes": ["In 10²¹ V/m², Vzz comes out as +0.23 (asymmetry 0.00) at Ta1. That isn't given as a value, since it changes much with the k-points.", "At Mn2, a coarser mesh of k-points changes the gradient by 7%.", "By Löwdin's projections, Mn1's d orbitals hold 5.99 electrons, and dxy + dx²−y² − (dxz + dyz)/2 − dz² is −0.01, with z along the axis of Vzz; Mn2's d orbitals hold 5.99 electrons, and dxy + dx²−y² − (dxz + dyz)/2 − dz² is −0.01, with z along the axis of Vzz. These counts move charge from anions to cations, so they compare only between sites with like neighbours, and to about 0.03 electron. A positive imbalance makes Vzz more positive, but uneven p orbitals, which aren't counted, often outweigh it.", "At Ti, Ta2 and Ta3, a coarser mesh of k-points may change the gradient by up to a quarter, or by 0.04 × 10²¹ V/m² where it is small."]}, "run_times": {"this_property": ["r²SCAN single point with electric field gradients, 2 runs (10 atoms): 15 s (1,350 k-points) and 28 s (2,700 k-points) on 16 vCPUs (AMD EPYC).", "r²SCAN single point (10 atoms, 576 k-points): 27 s on 4 vCPUs (AMD EPYC).", "Together these used 13 vCPU-minutes."]}}